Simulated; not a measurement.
{"formula": "CsK2I3", "space_group": "Immm", "property": "band gap", "method": {"name": "HSE06, without phonons or spin–orbit coupling, but for the values that name the coupling", "program": "dft"}, "notes": ["The change that spin–orbit coupling makes to the gap is from HSE06 made self-consistent with it."], "caution": "The crystal's structure or ground state is in some doubt; see the notes after the results.", "values": {"band_gap_eV": 4.9, "gap_type": "direct", "valence_top_at": "Γ", "conduction_bottom_at": "Γ", "least_direct_gap_eV": 4.9, "band_gap_with_spin_orbit_eV": 4.57, "least_direct_gap_with_spin_orbit_eV": 4.57}, "structure": {"cell": {"a": 5.073, "b": 7.312, "c": 15.422}, "sites": [["Cs", "2a", 0, 0, 0], ["K", "4i", 0, 0, 0.3359], ["I", "2d", 0.5, 0, 0.5], ["I", "4j", 0.5, 0, 0.1815]], "relaxed_in": "r²SCAN+rVV10", "starting_structure": "a calculated one from the Alexandria database"}, "ground_state": {"method": "r²SCAN+rVV10", "program": "dft", "energy_above_hull_meV_per_atom": 30, "band_gap_eV": 4.41, "band_gap_with_spin_orbit_eV": 4.11, "magnetic_order": "none"}, "notes_on_the_results": {"notes": ["The remaining notes are on the crystal's structure and ground state.", "Another structure of this formula, one from OQMD in space group P-3m1, lies 10 meV per atom below the crystal."], "on_the_method": {"known_error": "In our tests on ten ionic halides to which it gave 4 to 6 eV, HSE06 was 1.1 to 2.6 eV narrower than the measured band gap."}}, "run_times": {"this_property": ["HSE06 single point with band energies (6 atoms, 32 k-points, bands at 3 k-points): 16 s on 16 vCPUs (Intel Xeon).", "HSE06 single point (6 atoms, 16 k-points): 8 s on 16 vCPUs (Intel Xeon).", "HSE06+SOC single point (6 atoms, 16 k-points): 27 s on 16 vCPUs (Intel Xeon).", "Together these used 14 vCPU-minutes."]}}